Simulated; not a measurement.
{"formula": "Nb2SnC", "space_group": "P6_3/mmc", "property": "orbital make-up of the electronic states", "method": {"name": "r²SCAN, with Löwdin's projections of the states", "program": "our DFT code", "known_error": "In our tests on 61 crystals, our DFT code and VASP agreed within 0.05 eV on a centre and 1 point on a share nine times in ten, but another choice of orbitals often changes a share by 10 to 60% of itself, and typically moves a centre by 0.1 eV, or by 0.3 for an early metal's d and 0.7 for a metal's p."}, "notes": ["Our DFT code projects the states on free atoms' orbitals, made orthogonal by Löwdin's method, and our own script averages over energy, so counts and shares are approximate.", "A shell's centre is the mean energy of the middle 80% of its filled states, over all its element's atoms, and its marks are the means around their 10% and 90% points. Its count includes its share of the bonds, so a formally empty shell has one too.", "Energies are from the Fermi level, and states are counted down to −17 eV. A shell may have gaps between its marks, so its centre is a mean and needn't be a level. Weight in a distant band can pull a mark far out, and the centre too.", "Densities of states are of both spins, and are converged to about 5%, except beside narrow peaks and in dips. Those at the Fermi level are averaged over about 0.1 eV, so beside a steep edge they take in its tail.", "The rest of the states lies in shells that aren't named, such as most elements' outer s, or in no orbital, as between the atoms. Most metals' empty p shells aren't projected on, so their neighbours' counts and shares take in part of that weight.", "These states are calculated without spin–orbit coupling, which would split Sn 5p."], "values": {"filled_shells": {"Nb 4d": {"electrons_per_atom": 4.2, "centre_eV": -3.27, "lower_mark_eV": null, "upper_mark_eV": -0.6}, "Sn 5s": {"electrons_per_atom": 1.4, "centre_eV": -8.0, "lower_mark_eV": -10.5, "upper_mark_eV": -3.7}, "Sn 5p": {"electrons_per_atom": 2.7, "centre_eV": -3.63, "lower_mark_eV": null, "upper_mark_eV": -1.3}, "C 2p": {"electrons_per_atom": 3.2, "centre_eV": -4.73, "lower_mark_eV": -5.9, "upper_mark_eV": -3.2}}, "states_at_the_fermi_level_per_eV_per_atom": 0.41, "mean_states_per_eV_per_atom_in_ranges_from_the_fermi_level": {"−1.5 to 0 eV": 0.42, "−0.3 to 0 eV": 0.39, "0 to 0.3 eV": 0.44, "0 to 1.5 eV": 0.61}, "shares_at_the_fermi_level_percent": {"Nb 4d": 76, "Sn 5p": 12, "C 2p": 6, "Sn 5s": 3, "the rest": 3}, "states_at_the_fermi_level_per_eV_per_atom_of_its_element": {"Nb 4d": 0.62, "Sn 5s": 0.045, "Sn 5p": 0.2, "C 2p": 0.095}}, "structure": {"cell": {"a": 3.269, "c": 13.765}, "sites": [["Nb", "4f", "1/3", "2/3", 0.5823], ["Sn", "2c", "1/3", "2/3", 0.25], ["C", "2a", 0, 0, 0]], "relaxed_in": "r²SCAN", "starting_structure": "a calculated one from the Materials Project"}, "ground_state": {"method": "r²SCAN", "program": "our DFT code", "energy_above_hull_meV_per_atom": 0, "magnetic_order": "none"}, "notes_on_the_results": {"notes": ["Part of Nb 4d lies far down, among the s bands, which pull its lower mark down to −7.9 eV, so that isn't given as a value.", "Part of Sn 5p lies far down, among the s bands, which pull its lower mark down to −7.9 eV, so that isn't given as a value.", "Within 1.5 eV of the Fermi level the density of states, per eV and atom and averaged over about 0.1 eV, is highest (0.74) at +0.70 eV. Within 1.5 eV of the Fermi level it is lowest (0.22) at the lower end of that range."]}, "run_times": {"this_property": ["Our DFT code, r²SCAN single point with density of states (8 atoms, 507 k-points, 2,645-point k-mesh for the density of states): 14 s on 4 vCPUs (AMD EPYC)."]}}